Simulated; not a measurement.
{"formula": "ZrGeO4", "space_group": "I4_1/amd", "property": "infrared spectrum", "method": {"name": "r²SCAN, from the harmonic vibrations at Γ and the Born charges", "program": "dft", "known_error": "In our tests of r²SCAN on 200 measured infrared and Raman lines of 41 crystals, half of the frequencies were within 1.6% and nine in ten within 7%, soft ones worst, but no intensity was compared with a measurement."}, "notes": ["By symmetry, the optical modes are 2A1g + 4B1g + B2g + 5Eg, seen in Raman spectra alone; 3A2u + 4Eu, seen in infrared spectra alone; and A1u + A2g + B1u + 2B2u, seen in neither.", "Only a few kinds of bond are examined in naming a mode's motion, so it may also stretch others.", "The lines are at their harmonic, transverse frequencies. Stability away from Γ wasn't calculated. Intensities are areas, averaged over directions and for a mole of the formula as it's written. A relative one has the largest as 100, and is null where symmetry forbids the line. Brackets give the direction of the field that is absorbed. Only the main shares of the kinetic energy are given.", "The remaining notes are on the crystal's structure and ground state.", "The gap in r²SCAN is typically 20 to 30% too narrow, by our tests."], "caution": "The crystal's structure or ground state is in some doubt; see the notes after the results.", "structure": {"origin_choice": 2, "cell": {"a": 6.712, "c": 6.276}, "sites": [["Zr", "4a", 0, 0.75, 0.125], ["Ge", "4b", 0, 0.25, 0.375], ["O", "16h", 0, 0.0626, 0.1828]], "relaxed_in": "r²SCAN", "starting_structure": "a calculated one from the Open Quantum Materials Database"}, "values": {"infrared_active_lines": 7, "strongest_line_cm-1": 707, "its_intensity_km_per_mol": 2175, "total_intensity_km_per_mol": 5758, "highest_polar_longitudinal_frequency_cm-1": 897, "lines": [{"frequency_cm-1": 109, "symmetry": "B1u", "relative_intensity": null, "raman_active": false, "kinetic_energy": "O 100%", "motion": "turns GeO₄ groups"}, {"frequency_cm-1": 151, "symmetry": "Eg", "relative_intensity": null, "raman_active": true, "kinetic_energy": "Ge 59%, O 22%, Zr 19%", "motion": "shifts GeO₄ groups"}, {"frequency_cm-1": 188, "symmetry": "B1g", "relative_intensity": null, "raman_active": true, "kinetic_energy": "Zr 92%"}, {"frequency_cm-1": 191, "symmetry": "Eg", "relative_intensity": null, "raman_active": true, "kinetic_energy": "O 80%, Zr 19%", "motion": "turns GeO₄ groups"}, {"frequency_cm-1": 204, "symmetry": "B2g", "relative_intensity": null, "raman_active": true, "kinetic_energy": "O 100%", "motion": "bends GeO₄ groups"}, {"frequency_cm-1": 215, "symmetry": "A2g", "relative_intensity": null, "raman_active": false, "kinetic_energy": "O 100%", "motion": "turns GeO₄ groups"}, {"frequency_cm-1": 249, "symmetry": "Eu (⊥ c)", "relative_intensity": 62, "raman_active": false, "kinetic_energy": "Zr 52%, O 40%"}, {"frequency_cm-1": 266, "symmetry": "Eu (⊥ c)", "relative_intensity": 12, "raman_active": false, "kinetic_energy": "Ge 47%, O 46%", "motion": "bends GeO₄ groups"}, {"frequency_cm-1": 289, "symmetry": "A2u (∥ c)", "relative_intensity": 37, "raman_active": false, "kinetic_energy": "Zr 50%, O 45%", "motion": "stretches Zr–O"}, {"frequency_cm-1": 296, "symmetry": "B1g", "relative_intensity": null, "raman_active": true, "kinetic_energy": "Ge 64%, O 28%", "motion": "shifts GeO₄ groups"}, {"frequency_cm-1": 307, "symmetry": "Eg", "relative_intensity": null, "raman_active": true, "kinetic_energy": "Zr 59%, O 23%, Ge 18%", "motion": "stretches Zr–O"}, {"frequency_cm-1": 350, "symmetry": "Eu (⊥ c)", "relative_intensity": 10, "raman_active": false, "kinetic_energy": "O 99%", "motion": "turns GeO₄ groups"}, {"frequency_cm-1": 358, "symmetry": "A1u", "relative_intensity": null, "raman_active": false, "kinetic_energy": "O 100%", "motion": "bends GeO₄ groups"}, {"frequency_cm-1": 379, "symmetry": "A1g", "relative_intensity": null, "raman_active": true, "kinetic_energy": "O 100%", "motion": "bends GeO₄ groups"}, {"frequency_cm-1": 426, "symmetry": "Eg", "relative_intensity": null, "raman_active": true, "kinetic_energy": "O 85%", "motion": "bends GeO₄ groups"}, {"frequency_cm-1": 435, "symmetry": "A2u (∥ c)", "relative_intensity": 15, "raman_active": false, "kinetic_energy": "Ge 49%, O 42%", "motion": "bends GeO₄ groups"}, {"frequency_cm-1": 517, "symmetry": "B1g", "relative_intensity": null, "raman_active": true, "kinetic_energy": "O 83%, Ge 16%", "motion": "bends GeO₄ groups"}, {"frequency_cm-1": 526, "symmetry": "B2u", "relative_intensity": null, "raman_active": false, "kinetic_energy": "O 100%", "motion": "bends GeO₄ groups"}, {"frequency_cm-1": 707, "symmetry": "Eu (⊥ c)", "relative_intensity": 100, "raman_active": false, "kinetic_energy": "O 87%", "motion": "stretches Ge–O antisymmetrically"}, {"frequency_cm-1": 781, "symmetry": "Eg", "relative_intensity": null, "raman_active": true, "kinetic_energy": "O 90%", "motion": "stretches Ge–O antisymmetrically"}, {"frequency_cm-1": 815, "symmetry": "A2u (∥ c)", "relative_intensity": 29, "raman_active": false, "kinetic_energy": "O 85%", "motion": "stretches Ge–O antisymmetrically"}, {"frequency_cm-1": 875, "symmetry": "B1g", "relative_intensity": null, "raman_active": true, "kinetic_energy": "O 89%", "motion": "stretches Ge–O antisymmetrically"}, {"frequency_cm-1": 878, "symmetry": "B2u", "relative_intensity": null, "raman_active": false, "kinetic_energy": "O 100%", "motion": "stretches Ge–O symmetrically"}, {"frequency_cm-1": 908, "symmetry": "A1g", "relative_intensity": null, "raman_active": true, "kinetic_energy": "O 100%", "motion": "stretches Ge–O symmetrically"}]}, "ground_state": {"method": "r²SCAN", "program": "dft", "energy_above_hull_meV_per_atom": 20, "magnetic_order": "none"}, "notes_on_the_results": {"notes": ["The Born charges, as means over directions and each element's atoms, are 5.36 for Zr, 3.64 for Ge and −2.25 for O. A line's dipole needn't follow from the mean Born charges, since their principal values run from −3.37 to −1.17 for O.", "The remaining notes are on the crystal's structure and ground state.", "The crystal lies 20 meV per atom above another structure of this formula, a measured one (COD 1542115) in space group I4_1/a."]}, "run_times": {"this_property": ["r²SCAN DFPT Γ-point phonons, permittivity and Born charges with their ground state (12 atoms, 4×4×4 k-mesh, further k-points of its own for the field's response): 14 s on 16 vCPUs (AMD EPYC)."]}}